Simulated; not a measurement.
{"formula": "PbCu2MnCl6", "space_group": "R-3", "property": "band gap", "method": {"name": "HSE06, without phonons or spin–orbit coupling, but for the values that name the coupling", "program": "dft", "known_error": "In our tests on 44 magnetic insulators of 3d metals, HSE06 missed the measured gap, mostly an edge of absorption, by 0.7 eV on average, and was usually too wide."}, "notes": ["Whether the gap is direct is judged in the zone of the magnetic cell, which is twice as large as the crystal's primitive cell and folds its bands.", "Excitations within a partly filled d shell can absorb light far below this gap.", "That is with the moments along c, and is only an estimate, since a magnet's band edges may be other states in the two methods.", "The remaining notes are on the crystal's structure and ground state.", "r²SCAN binds monovalent Cu in halides too weakly against divalent Cu and the metal, by 0.3 to 0.5 eV for each Cu atom in our tests against measurement. So it makes the real CuCl, CuBr and CuI unstable, and halides with less Cu too stable.", "r²SCAN+U can choose the wrong magnetic order, or give one to a crystal that really has none."], "structure": {"cell": {"a": 6.661, "c": 18.955}, "sites": [["Pb", "3a", 0, 0, 0], ["Cu", "6c", 0, 0, 0.2413], ["Mn", "3b", 0, 0, 0.5], ["Cl", "18f", 0.0144, 0.3188, 0.4222]], "relaxed_in": "r²SCAN+U (U = 1.7 eV on Mn)", "starting_structure": "a calculated one from the Alexandria database"}, "values": {"band_gap_eV": 3.71, "gap_type": "direct", "least_direct_gap_eV": 3.71, "band_gap_with_spin_orbit_eV": 3.12, "sizes_of_the_largest_moments_within_atomic_spheres_μB": {"Mn": 4.51}}, "ground_state": {"method": "r²SCAN+U", "program": "dft", "energy_above_hull_meV_per_atom": 50, "band_gap_eV": 2.5, "band_gap_with_spin_orbit_eV": 1.91, "magnetic_order": "antiferromagnetic"}, "notes_on_the_results": {"notes": ["The gap with spin–orbit coupling is HSE06's, less the 0.59 eV that the coupling takes from the gap in r²SCAN+U on this structure."]}, "run_times": {"this_property": ["HSE06 single point with band energies (20 atoms, 18 k-points, bands at 8 k-points, spin-polarised): 2.5 min on 16 vCPUs (Intel Xeon)."]}}